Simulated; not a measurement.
{"formula": "Zr2Pd2InBi", "space_group": "I-42d", "property": "Seebeck coefficient against doping and temperature", "of": {"carriers": "holes"}, "method": {"name": "Boltzmann equation at a constant relaxation time, on HSE06's bands with spin–orbit coupling, as our own script fitted them to its levels and r²SCAN's", "program": "The DFT code and BoltzTraP2 26.3.1", "known_error": "In our tests on 16 doped crystals with gaps under 1 eV in r²SCAN, it missed 66 measured coefficients by 20 μV/K in the median, and nine in ten by under 70."}, "notes": ["BoltzTraP2 interpolated the bands from 201 k-points that symmetry leaves distinct, and misses further points near the edges by about 3 meV.", "In an intermetallic compound of a transition metal, HSE06 can make the gap far too wide.", "The undoped values hang on the gap, and the coefficient above all on the assumption that electrons and holes have the same relaxation time. At 300 K they hold only for a perfect crystal, since a real one's defects can outnumber so few carriers. At 300 K the coefficient can be tens of μV/K off, since the sums count no state over 18 kT from the Fermi level.", "Each mass is that of one parabolic band with as many holes and the same conductivity or Seebeck coefficient. Those are of the holes alone, and count the undoped crystal's own among them.", "The values without an axis are for grains of all orientations side by side.", "While one sign of carrier conducts, the coefficient depends on how the relaxation time changes with energy, and not on its length. The second set of values has scattering in proportion to the density of states, which in doped crystals missed measurements by more, nearly always falling short, and sometimes had the wrong sign.", "The highest power factor is sought among the dopings of 10¹⁷ to 10²¹ per cm³ that give the coefficient the carriers' own sign, and leave the Fermi level within 0.5 eV of the gap.", "Doping only moves the Fermi level in the static crystal's bands, which is crude at 10²¹ per cm³. Phonon drag and polarons are left out, and whether the crystal can be so doped or so heated isn't calculated.", "The remaining notes are on the crystal's structure and ground state.", "Without spin–orbit coupling, the gap in r²SCAN of a compound of Pb, Bi or Po can be far wider than the real one, as it is in PbTe and Bi₂Te₃."], "structure": {"cell": {"a": 6.414, "c": 12.87}, "sites": [["Zr", "8c", 0, 0, 0.2447], ["Pd", "8d", 0.247, 0.25, 0.125], ["In", "4a", 0, 0, 0], ["Bi", "4b", 0, 0, 0.5]], "relaxed_in": "r²SCAN", "starting_structure": "a calculated one from the Open Quantum Materials Database"}, "values": {"net_doping_per_cm3": [1e+18, 1e+19, 1e+20, 1e+21], "seebeck_coefficient_microvolt_per_K": {"300 K": [566, 370, 185, 60], "600 K": [244, 458, 274, 112], "900 K": [-120, 120, 317, 149]}, "seebeck_coefficient_with_scattering_by_density_of_states_microvolt_per_K": {"300 K": [501, 306, 132, 23], "600 K": [85, 387, 210, 53], "900 K": [-216, -26, 242, 84]}, "seebeck_coefficient_by_axis_microvolt_per_K": {"a": {"300 K": [567, 370, 186, 64], "600 K": [260, 462, 278, 118], "900 K": [-104, 137, 324, 155]}, "c": {"300 K": [565, 368, 182, 52], "600 K": [210, 448, 264, 95], "900 K": [-154, 78, 300, 130]}}, "conductivity_over_relaxation_time_1e18_per_ohm_m_s": {"300 K": [0.028, 0.28, 2.8, 24], "600 K": [0.047, 0.26, 2.6, 23], "900 K": [0.5, 0.5, 2.3, 20]}, "conductivity_over_relaxation_time_by_axis_1e18_per_ohm_m_s": {"a": {"300 K": [0.029, 0.29, 2.9, 26], "600 K": [0.049, 0.28, 2.7, 25], "900 K": [0.51, 0.52, 2.5, 22]}, "c": {"300 K": [0.027, 0.27, 2.6, 21], "600 K": [0.044, 0.24, 2.3, 19], "900 K": [0.47, 0.45, 2.0, 16]}}, "undoped_seebeck_coefficient_microvolt_per_K": {"300 K": -298, "600 K": -185, "900 K": -147}, "undoped_seebeck_coefficient_with_scattering_by_density_of_states_microvolt_per_K": {"300 K": -488, "600 K": -292, "900 K": -234}, "undoped_seebeck_coefficient_by_axis_microvolt_per_K": {"a": {"300 K": -302, "600 K": -169, "900 K": -132}, "c": {"300 K": -291, "600 K": -219, "900 K": -179}}, "undoped_conductivity_over_relaxation_time_1e18_per_ohm_m_s": {"300 K": 6.4e-05, "600 K": 0.045, "900 K": 0.51}, "undoped_conductivity_over_relaxation_time_by_axis_1e18_per_ohm_m_s": {"a": {"300 K": 6.6e-05, "600 K": 0.046, "900 K": 0.52}, "c": {"300 K": 5.8e-05, "600 K": 0.043, "900 K": 0.48}}, "undoped_carriers_of_each_sign_per_cm3": {"300 K": 800000000000000.0, "600 K": 6e+17, "900 K": 7.4e+18}, "fermi_level_below_the_valence_band_top_eV": {"300 K": [-0.1, -0.04, 0.03, 0.19], "600 K": [-0.25, -0.14, -0.02, 0.17], "900 K": [-0.29, -0.25, -0.09, 0.13]}, "conductivity_mass_in_electron_masses": {"300 K": [0.99, 1.0, 1.0, 1.2], "600 K": [1.1, 1.1, 1.1, 1.2], "900 K": [1.2, 1.2, 1.2, 1.4]}, "seebeck_mass_in_electron_masses": {"300 K": [1.8, 1.8, 1.8, 2.0], "600 K": [1.9, 1.9, 1.9, 2.1], "900 K": [2.0, 2.0, 2.0, 2.0]}, "highest_power_factor_over_relaxation_time_1e10_W_per_m_K2_s": {"300 K": 10, "600 K": 29, "900 K": 45}, "doping_at_that_power_factor_per_cm3": {"300 K": 2e+20, "600 K": 7e+20, "900 K": 9e+20}, "seebeck_coefficient_at_that_power_factor_microvolt_per_K": {"300 K": 126, "600 K": 134, "900 K": 159}, "gap_of_these_bands_eV": 0.56}, "ground_state": {"method": "r²SCAN", "program": "dft", "energy_above_hull_meV_per_atom": 0, "magnetic_order": "none"}, "notes_on_the_results": {"notes": ["The bands are r²SCAN's, corrected by a fit to HSE06's own levels at 35 k-points. Near the edges the fit misses a point that is left out of it by about 4 meV, on average.", "The bands have a gap of 0.56 eV, against a gap of 0.47 eV in r²SCAN with spin–orbit coupling.", "Within 0.3 eV of their top, the valence bands have maxima at Γ (one valley, shared by 2 bands) and at Γ (one valley, 0.14 eV lower).", "The undoped crystal's own electrons and holes change the coefficient by 10 μV/K or more up to 10¹⁸ per cm³ at 600 K and up to 10²⁰ at 900 K, and the second set's often at heavier doping and lower temperature too. Those values, of which some even have their sign reversed, hang on the gap, and on giving electrons and holes the same relaxation time."]}, "run_times": {"this_property": ["r²SCAN+SOC single point with band energies, 7 runs (12 atoms, 75 k-points): from 20 s (bands at 5 k-points) to 46 s (bands at 78 k-points) on 16 vCPUs (AMD EPYC), summing to 3.7 min.", "Gaussian-process model of a hybrid's correction to the bands, 3 runs: 2 to 3 s each on 4 vCPUs (AMD EPYC), summing to 7 s.", "HSE06+SOC single point with band energies, 3 runs (12 atoms, 16 k-points, light settings): from 64 s (bands at 12 k-points) to 1.8 min (bands at 9 k-points) on 32 vCPUs (AMD EPYC), summing to 4.0 min.", "BoltzTraP2, band interpolation and Boltzmann transport (12 atoms, 24 bands, 201 irreducible k-points): 11 s on 4 vCPUs (AMD EPYC).", "BoltzTraP2, band interpolation and search for valleys (12 atoms, 24 bands, 201 irreducible k-points): 11 s on 4 vCPUs (AMD EPYC).", "Together these used 3.1 vCPU-hours."]}}